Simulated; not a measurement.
{"formula": "Na2PtS2", "space_group": "Cmc2_1", "property": "second-order optical susceptibility", "method": {"name": "r²SCAN perturbation theory to third order, for the electrons at low frequency with the ions held", "program": "The DFT code, with our own scripts for the figures over directions", "known_error": "In our tests on CdTe, ZnGeP₂, GaAs and ZnO, whose gaps in r²SCAN are under 1.5 eV, the largest entries were 1.2, 1.2, 1.35 and 3.2 times those measured with infrared light (ZnO's by Zu et al., arXiv:2304.14532), and a smaller entry was far rougher."}, "notes": ["The response has local fields but no excitons, and keeps r²SCAN's own gap, which is about 1.5 eV on its k-mesh, though a mesh can miss the band edges.", "d is half of χ⁽²⁾, in Voigt's notation with x, y and z along a, b and c. Symmetry, and Kleinman's at low frequency, gives the entries that aren't listed, and all change sign in the inverted crystal.", "A powder's d is Kurtz and Perry's root mean square over orientations, which ignores phase matching. The largest d is a size, without its sign.", "The values leave out spin–orbit coupling.", "The remaining notes are on the crystal's structure and ground state.", "The gap in r²SCAN is typically 20 to 30% too narrow, by our tests."], "values": {"powder_d_pm_per_V": 14.5, "largest_d_with_pump_and_harmonic_polarised_alike_pm_per_V": 25.6, "light_polarised_for_that_d": "at θ = 52° from z and φ = 0° from x", "d_pm_per_V": {"d31": 21.0, "d33": 6.71, "d32": 0.26}, "refractive_indices_for_light_polarised": {"along a": 2.858, "along b": 2.045, "along c": 2.171}, "miller_ratio_pm_per_V": 0.141}, "structure": {"cell": {"a": 3.56, "b": 10.368, "c": 10.844}, "sites": [["Na", "4a", 0, 0.0676, 0], ["Na", "4a", 0, 0.3282, 0.2156], ["Pt", "4a", 0, 0.3647, 0.8772], ["S", "4a", 0, 0.0506, 0.2593], ["S", "4a", 0, 0.2198, 0.4955]], "relaxed_in": "r²SCAN", "starting_structure": "a calculated one from the Materials Project"}, "ground_state": {"method": "r²SCAN", "program": "dft", "energy_above_hull_meV_per_atom": 0, "magnetic_order": "none"}, "notes_on_the_results": {"notes": ["Miller's ratio is the powder's d over the cube of the mean linear susceptibility. The run bounds its own numerical error at 0.05 pm/V in an entry of d."]}, "run_times": {"this_property": ["r²SCAN DFPT Raman tensors and χ⁽²⁾ with their ground state (10 atoms, 147 k-points, 484-point k-mesh for the density and further k-points of its own for the field's response): 64 s on 16 vCPUs (AMD EPYC)."]}}